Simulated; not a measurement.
{"formula": "Pb2PdUS5", "space_group": "Cmc2_1", "property": "altermagnetism and spin splitting", "method": {"name": "r²SCAN", "program": "The DFT code and BoltzTraP2 26.3.1", "known_error": "Its classing of a given order agreed with a second analysis for all 137 antiferromagnets in our tests, and r²SCAN overstated the largest splitting by 40% in the one metal that we set against photoemission (Yang et al., arXiv:2405.12575)."}, "notes": ["These values belong to the calculated collinear order, which may well not be the real one, and another order would have others.", "The remaining notes are on the crystal's structure and ground state.", "A partly filled 5f shell has several states in r²SCAN, and a calculation can end in one that is up to 0.1 eV per atom above the lowest, with another gap and another ranking of the magnetic orders.", "The moments on uranium are the spins alone, without the orbital moment, which opposes the spin and is usually as large or larger. The real moments on uranium, and their order, may be quite different, or they may vanish.", "r²SCAN puts the filled 5f levels of uranium too high and the empty ones too low, which can close a gap.", "r²SCAN can give a metal moments that are too large, or that the real one lacks, and can choose the wrong order."], "caution": "Some of these results are doubtful; see the notes after them.", "structure": {"cell": {"a": 3.955, "b": 17.454, "c": 12.713}, "sites": [["Pb", "4a", 0, 0.0776, 0], ["Pb", "4a", 0, 0.129, 0.3317], ["Pd", "4a", 0, 0.4328, 0.2427], ["U", "4a", 0, 0.2022, 0.6495], ["S", "4a", 0, 0.0497, 0.6463], ["S", "4a", 0, 0.287, 1.0122], ["S", "4a", 0, 0.2955, 0.2892], ["S", "4a", 0, 0.3541, 0.6683], ["S", "4a", 0, 0.5093, 0.4025]], "relaxed_in": "r²SCAN", "starting_structure": "a calculated one from the Alexandria database"}, "values": {"is_altermagnet": true, "largest_spin_moment_within_a_sphere_μB": 1.27, "wave_type": "d", "mean_splitting_in_the_top_1_eV_of_filled_states_eV": 0.009, "mean_splitting_in_the_bottom_1_eV_of_empty_states_eV": 0.002, "largest_splitting_in_those_filled_states_eV": 0.058, "largest_spin_polarisation_of_a_current_percent": null, "is_clearly_below_other_sorts_of_order": false, "best_other_order_less_best_altermagnet_meV_per_magnetic_atom": 0.7}, "ground_state": {"method": "r²SCAN", "program": "dft", "energy_above_hull_meV_per_atom": 99, "magnetic_order": "antiferromagnetic"}, "notes_on_the_results": {"notes": ["Those differ slightly, which adds to the error of any difference between the runs, and can by itself fail a check.", "In the calculated order, spins are parallel out to 3.95 Å, and opposed in all of the U–U pairs at 6.86 Å and in none at 7.91 Å. The real crystal's pattern can be another.", "It is an altermagnet, of d-wave type. No translation or inversion takes one spin's atoms to the other's, but a twofold screw rotation does. So the two spins' bands are split, with a sign that changes across two surfaces through Γ. Of the orders that were searched, the best that isn't an altermagnet lies within 4 meV per U of it, which is too close to rank. That compares the best order of each sort on the structure and k-points of the search's rougher runs, and so leaves out what each gains by relaxing. An order that alternates from cell to cell is no altermagnet. For each of the 5 distinct ways to double the cell, the one that is most like this order was also run, with no atom moved from this order's own relaxed structure. The lowest of those, which alternates across the (111) planes, lies within 4 meV per U of it, which is too close to rank. The energy that is given for the best other order counts the lowest of the doubled cells too.", "The splittings leave out spin–orbit coupling, and are between each band and the same band of the other spin at its k-point. A mean splitting is over a mesh of 251 k-points that is skewed to keep off the planes where symmetry allows no splitting. The largest splitting found in the top 1 eV of the filled states is 0.058 eV, between −0.80 and −0.74 eV from the Fermi level, at a point near k = (0.44, 0.21, 0.21). Bands are paired in order of energy, which understates a splitting where they cross. By BoltzTraP2, at 300 K and with one relaxation time for both spins, a current is polarised by 4% at most, which is less than the k-mesh resolves. Here k is in the reciprocal axes of the conventional cell.", "The remaining notes are on the crystal's structure and ground state.", "The crystal's relaxation moved far from the starting structure.", "Spin–orbit coupling takes the ground state's density of states at the Fermi level from 0.21 to 0.07 per eV per atom."]}, "run_times": {"this_property": ["r²SCAN single point with band energies (18 atoms, 240 k-points, bands at 125 k-points, spin-polarised): 2.6 min on 16 vCPUs (Intel Xeon).", "BoltzTraP2, band interpolation and Boltzmann transport for one spin (18 atoms, 8 bands, 137 irreducible k-points): 2 s on 16 vCPUs (Intel Xeon).", "r²SCAN single point, 5 runs (spin-polarised): from 46 s (18 atoms, 192 k-points) to 5.5 min (36 atoms, 96 k-points) on 16 vCPUs, summing to 15 min.", "r²SCAN single point (36 atoms, 96 k-points, spin-polarised): 5.9 min on 16 vCPUs (Intel Xeon).", "Together these used 6.3 vCPU-hours."]}}